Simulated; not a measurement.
{"formula": "RbCu2ZrCl8", "space_group": "P-1", "property": "refractive index and optical absorption", "method": {"name": "r²SCAN+rVV10 by independent particles, moved to HSE06's gap, without excitons, local fields, phonons or spin–orbit coupling", "program": "dft", "known_error": "We have no test on magnets, and in our tests on 54 other crystals with direct gaps over 1.2 eV, it missed the refractive index measured below the gap by 3% on average."}, "notes": ["The onsets share the error of HSE06's gap. In our tests on 44 magnetic insulators of 3d metals, HSE06 missed the measured gap, mostly an edge of absorption, by 0.7 eV on average, and was usually too wide.", "The remaining notes are on the crystal's structure and ground state.", "r²SCAN binds monovalent Cu in halides too weakly against divalent Cu and the metal, by 0.3 to 0.5 eV for each Cu atom in our tests against measurement. So it makes the real CuCl, CuBr and CuI unstable, and halides with less Cu too stable.", "Without a U, the gap in r²SCAN+rVV10 of a compound with moments on an open d shell can be several times too narrow.", "r²SCAN+rVV10 can choose the wrong magnetic order, or give one to a crystal that really has none."], "caution": "Some of these results are doubtful; see the notes after them.", "values": {"refractive_index_at_long_wavelengths": 2.09, "electronic_permittivity": 4.36, "refractive_index_at_589_nm": 1.8, "refractive_index_at_589_nm_by_polarisation": {"at 22° from c": 1.71, "at 38° from b": 1.75, "at 14° from a": 1.93}, "birefringence_at_long_wavelengths": 0.474, "birefringence_at_589_nm": 0.218, "abbe_number": null, "onset_of_direct_absorption_at_1_per_μm_eV": 1.06, "onset_above_band_gap_eV": 0.01, "onset_of_direct_absorption_at_10_per_μm_eV": 1.08, "direct_absorption_at_589_nm_per_μm": 1.2, "efficiency_of_an_ideal_solar_cell_0.5_μm_thick_by_direct_absorption_percent": 22.2}, "structure": {"cell": {"a": 6.096, "b": 6.575, "c": 8.311, "alpha": 75.34, "beta": 79.97, "gamma": 85.4}, "sites": [["Rb", "1a", 0, 0, 0], ["Cu", "2i", 0.4835, 0.5236, 0.8179], ["Zr", "1g", 0, 0.5, 0.5], ["Cl", "2i", 0.0921, 0.5245, 0.778], ["Cl", "2i", 0.1673, 0.8345, 0.3627], ["Cl", "2i", 0.3626, 0.3045, 0.4422], ["Cl", "2i", 0.484, 0.2396, 0.0287]], "relaxed_in": "r²SCAN+rVV10", "starting_structure": "a calculated one from the Alexandria database"}, "ground_state": {"method": "r²SCAN+rVV10", "program": "dft", "energy_above_hull_meV_per_atom": 40, "magnetic_order": "antiferromagnetic"}, "notes_on_the_results": {"notes": ["Every transition is moved up by 0.58 eV, which makes the least direct gap 1.06 eV, as in HSE06. That is also its band gap.", "The transition across r²SCAN+rVV10's least direct gap is weak: its Kane energy 2|p|²/m is 0.06 eV, as a mean over polarisations. No transition at that point up to 3.0 eV higher has a mean Kane energy of 1 eV. But absorption is strong just above that gap, so the transition across the least direct gap doesn't describe the edge.", "Some polarisation reaches 1 per μm at 1.06 eV, and each has done so by 1.44 eV. But they don't all reach it at once until 1.61 eV.", "Up to 8 eV, the mean ε₂, smoothed by 0.1 eV, has peaks of 1.6 at 1.6 eV, 1.3 at 3.9 eV and 2.9 at 5.4 eV.", "Light of 589 nm lies above the direct gap, so the index there is the real part of a complex one, which we haven't tested and which can change fast with the wavelength. The mean index rises by 0.2524 from 656 to 486 nm, for an Abbe number of 3.2, which doesn't count, since the crystal absorbs at or near those wavelengths.", "Sunlight (AM1.5G) offers 45.4 mA/cm² above the band gap of 1.06 eV, of which a film 500 nm thick on a mirror, with no reflection at its front, absorbs 31.9. With only the radiative loss of a perfect absorber with that gap, a film's efficiency would be 22.2%. That is as uncertain as the absorption near the edge.", "The shift exceeds the gap that it corrects, so the strength of the absorption near the edge is uncertain. Where that absorption is strong, the index is uncertain too, even at long wavelengths. In a magnet one shift for all transitions is crude, and those within an ion's own shell, which colour many such crystals, are missing."]}, "run_times": {"this_property": ["HSE06 single point with band energies (24 atoms, 12 k-points, bands at 6 k-points, spin-polarised): 69 s on 32 vCPUs (Intel Xeon).", "r²SCAN+rVV10 single point with independent-particle optics (24 atoms, 60 k-points, 239 bands, k·p interpolation between the k-points, spin-polarised): 3.4 min on 16 vCPUs (Intel Xeon).", "r²SCAN+rVV10 single point with independent-particle optics (24 atoms, 60 k-points, 1 k-point for the optics, 41 empty bands, spin-polarised): 92 s on 16 vCPUs (Intel Xeon).", "Together these used 1.9 vCPU-hours."]}}